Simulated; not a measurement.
{"formula": "Cu2Si", "space_group": "P-62m", "property": "plasma frequency and Fermi velocity", "method": {"name": "r²SCAN", "program": "The DFT code and BoltzTraP2 26.3.1", "known_error": "In our tests on 28 metals, its plasma frequencies missed the measured ones by 13% in the median and were mostly too high, most of all in the magnets Fe and FeSn, at 1.7 and 2.6 times the measured."}, "notes": ["BoltzTraP2 interpolated the bands from 2625 irreducible k-points. The sums over the Fermi surface are at 300 K, without spin–orbit coupling. The plasma frequency is Drude's, unscreened. All electrons are taken to have one mean free path λ, which isn't calculated. Correlations that make electrons heavier are left out."], "values": {"plasma_frequency_eV": 4.98, "rms_fermi_velocity_1e5_m_per_s": 7.17, "resistivity_times_mean_free_path_1e-16_ohm_m2": 15.5, "lowest_plasma_frequency_eV": 4.87, "highest_plasma_frequency_eV": 5.19, "resistivity_times_mean_free_path_along_best_axis_1e-16_ohm_m2": 13.5, "resistivity_times_mean_free_path_along_worst_axis_1e-16_ohm_m2": 16.8}, "structure": {"cell": {"a": 6.891, "c": 2.636}, "sites": [["Cu", "3f", 0.3697, 0, 0], ["Cu", "3g", 0.7018, 0, 0.5], ["Si", "1a", 0, 0, 0], ["Si", "2d", "1/3", "2/3", 0.5]], "relaxed_in": "r²SCAN", "starting_structure": "a calculated one from the Alexandria database"}, "ground_state": {"method": "r²SCAN", "program": "dft", "energy_above_hull_meV_per_atom": 96, "magnetic_order": "none"}, "notes_on_the_results": {"notes": ["The plasma frequency is 4.87 eV in the ab plane and 5.19 along c, with a root mean square of 4.98. On their own k-mesh, these sums have 0.22 states per eV and atom at the Fermi level.", "The resistivity times λ is 16.8 × 10⁻¹⁶ Ω m² in the ab plane and 13.5 along c, with a harmonic mean of 15.5."]}, "run_times": {"this_property": ["r²SCAN single point with band energies, 2 runs (9 atoms, 540 k-points): 24 s (bands at 80 k-points) and 40 s (bands at 182 k-points) on 4 vCPUs (AMD EPYC).", "r²SCAN single point with band energies, 9 runs (9 atoms, 540 k-points): from 13 s (bands at 320 k-points) to 27 s (bands at 875 k-points) on 16 vCPUs (AMD EPYC), summing to 2.7 min.", "BoltzTraP2, band interpolation and Boltzmann transport, 5 runs (9 atoms): from 10 s (6 bands, 182 irreducible k-points) to 76 s (6 bands, 2,625 irreducible k-points) on 4 vCPUs (AMD EPYC), summing to 2.2 min.", "Together these used 56 vCPU-minutes."]}}